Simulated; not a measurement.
{"formula": "Sr2Nb2O7", "space_group": "C2/m", "property": "Seebeck coefficient against doping and temperature", "of": {"carriers": "holes"}, "method": {"name": "Boltzmann equation at a constant relaxation time, on HSE06's bands with spin–orbit coupling, as our own script fitted them to its levels and r²SCAN's", "program": "The DFT code and BoltzTraP2 26.3.1", "known_error": "In our only tests with gaps over 1 eV in r²SCAN, on three oxides and TiCoSb, whose gaps reach 2.2 eV, it fell short of all 14 measured coefficients, typically by a third."}, "notes": ["BoltzTraP2 interpolated the bands from 234 k-points that symmetry leaves distinct, and misses further points near the edges by about 1 meV.", "Each mass is that of one parabolic band with as many holes and the same conductivity or Seebeck coefficient.", "The values without an axis are for grains of all orientations side by side. In so low a symmetry the axes are the conductivity's principal ones, which are found anew at each doping and temperature.", "While one sign of carrier conducts, the coefficient depends on how the relaxation time changes with energy, and not on its length. The second set of values has scattering in proportion to the density of states, which in doped crystals missed measurements by more, nearly always falling short, and sometimes had the wrong sign.", "Doping only moves the Fermi level in the static crystal's bands, which is crude at 10²¹ per cm³. Phonon drag and polarons are left out, and whether the crystal can be so doped or so heated isn't calculated.", "The remaining notes are on the crystal's structure and ground state.", "In a wide-gap oxide of Ti, V, Nb, Ta, Mo or W, the gap in r²SCAN is typically 0 to 15% below the measured edge of absorption, by our tests."], "caution": "Some of these results are doubtful; see the notes after them.", "structure": {"cell": {"a": 6.992, "b": 10.256, "c": 5.599, "beta": 102.14}, "sites": [["Sr", "4g", 0, 0.3119, 0], ["Nb", "4i", 0.2475, 0, 0.3981], ["O", "2c", 0, 0, 0.5], ["O", "4i", 0.4282, 0, 0.7006], ["O", "8j", 0.2292, 0.1498, 0.2164]], "relaxed_in": "r²SCAN", "starting_structure": "a calculated one from the Alexandria database"}, "values": {"net_doping_per_cm3": [1e+18, 1e+19, 1e+20, 1e+21], "seebeck_coefficient_microvolt_per_K": {"300 K": [614, 417, 229, 99], "600 K": [738, 540, 345, 171], "900 K": [808, 609, 412, 224]}, "seebeck_coefficient_with_scattering_by_density_of_states_microvolt_per_K": {"300 K": [538, 341, 155, 12], "600 K": [645, 447, 251, 74], "900 K": [715, 517, 319, 131]}, "seebeck_coefficient_by_axis_microvolt_per_K": {"best conducting": {"300 K": [608, 411, 223, 84], "600 K": [719, 521, 325, 147], "900 K": [782, 584, 387, 197]}, "second": {"300 K": [630, 433, 246, 122], "600 K": [771, 573, 378, 203], "900 K": [838, 640, 443, 252]}, "third": {"300 K": [612, 415, 228, 109], "600 K": [745, 547, 352, 179], "900 K": [817, 619, 422, 234]}}, "conductivity_over_relaxation_time_1e18_per_ohm_m_s": {"300 K": [0.012, 0.12, 1.1, 8.8], "600 K": [0.0078, 0.078, 0.76, 6.3], "900 K": [0.0052, 0.052, 0.51, 4.6]}, "conductivity_over_relaxation_time_by_axis_1e18_per_ohm_m_s": {"best conducting": {"300 K": [0.021, 0.21, 2.0, 14], "600 K": [0.012, 0.12, 1.2, 9.2], "900 K": [0.0074, 0.073, 0.72, 6.1]}, "second": {"300 K": [0.008, 0.08, 0.79, 7.2], "600 K": [0.0065, 0.064, 0.64, 5.8], "900 K": [0.005, 0.05, 0.5, 4.7]}, "third": {"300 K": [0.007, 0.07, 0.67, 5.3], "600 K": [0.0047, 0.047, 0.46, 3.9], "900 K": [0.0033, 0.033, 0.32, 2.9]}}, "fermi_level_below_the_valence_band_top_eV": {"300 K": [-0.12, -0.06, 0.01, 0.11], "600 K": [-0.31, -0.19, -0.07, 0.06], "900 K": [-0.55, -0.37, -0.19, 0.0]}, "conductivity_mass_in_electron_masses": {"300 K": [2.4, 2.4, 2.5, 3.2], "600 K": [3.6, 3.6, 3.7, 4.5], "900 K": [5.4, 5.4, 5.5, 6.2]}, "seebeck_mass_in_electron_masses": {"300 K": [2.5, 2.6, 2.7, 3.6], "600 K": [3.3, 3.3, 3.4, 3.7], "900 K": [3.8, 3.8, 3.8, 3.9]}, "highest_power_factor_over_relaxation_time_1e10_W_per_m_K2_s": {"300 K": 8.8, "600 K": 18, "900 K": 23}, "doping_at_that_power_factor_per_cm3": {"300 K": 9e+20, "600 K": 1e+21, "900 K": 1e+21}, "seebeck_coefficient_at_that_power_factor_microvolt_per_K": {"300 K": 103, "600 K": 171, "900 K": 224}, "gap_of_these_bands_eV": 5.6}, "ground_state": {"method": "r²SCAN", "program": "dft", "energy_above_hull_meV_per_atom": 75, "magnetic_order": "none"}, "notes_on_the_results": {"notes": ["The bands are r²SCAN's, corrected by a fit to HSE06's own levels at 58 k-points. Near the edges the fit misses a point that is left out of it by about 6 meV, on average.", "The bands have a gap of 5.60 eV, against a gap of 4.54 eV in r²SCAN with spin–orbit coupling.", "Within 0.3 eV of their top, the valence bands have maxima at the zone-boundary point k = (0, 1, 0) (one valley), at the zone-boundary point k = (0, 0, 0.5) (one valley, 0.12 eV lower), at the zone-boundary point k = (0, 1, 0.5) (one valley, 0.15 eV lower), at a point near k = (0.31, 0, 0.15) (2 valleys, 0.22 eV lower) and further off at other points. Here k is in the reciprocal axes of the conventional cell. Valleys with a barrier of under 15 meV between them count as one.", "The highest power factor is sought among the dopings of 10¹⁷ to 10²¹ per cm³ that give the coefficient the carriers' own sign, and leave the Fermi level within 0.5 eV of the gap. At 600 and 900 K it is still rising at one of those limits.", "The remaining notes are on the crystal's structure and ground state.", "The crystal lies 75 meV per atom above another structure of this formula, a measured one (COD 2106522) in space group Cmc2_1."]}, "run_times": {"this_property": ["r²SCAN+SOC single point with band energies, 5 runs (11 atoms, 48 k-points): from 8 s (bands at 10 k-points) to 45 s (bands at 106 k-points) on 16 vCPUs (Intel Xeon), summing to 2.1 min.", "Gaussian-process model of a hybrid's correction to the bands, 4 runs: 2 to 3 s each on 4 vCPUs (AMD EPYC), summing to 9 s.", "HSE06+SOC single point with band energies, 3 runs (11 atoms, 3×3×3 k-mesh, light settings): from 64 s (bands at 18 k-points) to 95 s (bands at 15 k-points) on 16 vCPUs (Intel Xeon), summing to 4.2 min.", "BoltzTraP2, band interpolation and Boltzmann transport (11 atoms, 13 bands, 234 irreducible k-points): 5 s on 4 vCPUs (AMD EPYC).", "BoltzTraP2, band interpolation and search for valleys (11 atoms, 13 bands, 234 irreducible k-points): 2 s on 4 vCPUs (AMD EPYC).", "Together these used 1.7 vCPU-hours."]}}